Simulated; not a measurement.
{"step": "cyclo[CCHCHCHCH]* → cyclo[CCCHCHCH]* + H*", "face": "δ-Ni₂Si(100)", "about": "Part of a network of reactions for the thermal atomic layer deposition of Ni2Si on itself. The slab was cut from the crystal at rev-vdW-DF2's lattice (a = 5.016, b = 3.715, c = 7.040 Å), and is 6.9 Å thick, with its lowest 44% of atoms held and Ni outermost. In rev-vdW-DF2 it had the lowest surface energy, by only 1 to 3%, of 57 endings of 9 low-index faces that aren't polar, each in its smallest cell, at chemical potentials midway between those of the film's equilibria with its two neighbouring solids. In rev-vdW-DF2's tests of this slab with Cl, CO and an adatom, a finer k-mesh than the energies' moved an energy of adsorption by up to 0.007 eV (0.5%), a wider cell (where the site was the same) by 0.009 eV (0.7%), and more held layers by 0.07 eV (5.0%), where the percentages are of those energies' mean size. The film is taken to be this form of the crystal, though it may grow in another, or be amorphous.", "method": "Plane-wave PAW DFT in our DFT code. rev-vdW-DF2 made the structures and vibrations, from starts that learned potentials proposed, and r²SCAN+rVV10, optB88-vdW and RPBE are single points on those structures. optB88-vdW is close kin to rev-vdW-DF2, so their agreement shows little, and RPBE has no dispersion, so it binds large fragments too weakly. A star marks what is adsorbed. Each fragment is alone in its cell on a clean face, where a film that grows is crowded and rough. Energies are electronic, with no zero-point energy unless they say so. The slab is Ni48Si24, with its lowest 32 atoms held, in a cell of 1.05 nm² by 22.5 Å, with a dipole correction. Its k-mesh is 2×2 shifted for structures and 3×3 for energies, which are extrapolated from a Gaussian smearing of 0.2 eV. Each energy had a search for lower electronic states. rev-vdW-DF2's also tested for a magnet, and the other methods have spin only where it found one. Wavenumbers are with the slab held still, so by the reduced mass the stretch of a bond to one of its atoms is too low, by up to about half where that atom is much the lighter. Reactants and products are each at their lowest found, and apart, from runs that aren't among those timed here. Atoms count as bonded within 1.22 times the sum of their covalent radii plus 0.1 Å, and hollows of different stacking aren't told apart.", "search": "The learned potential PET-MAD began 18 scans and 40 guesses with the bonds half made, and refined the lowest, which it also tried at 24 other places. Another learned potential climbed from 32 copies of the lowest tops. DFT tried 2 of the lowest paths, and a lower one may exist. Moves between sites and conformers are taken to be faster than the step. One calculator jumped between all these structures, which is the likely cause of any warning on its trajectory's energy.", "known_errors": ["Against 15 barriers of small molecules on Ru, Rh, Ir and NiAl, derived from measurements (three are those of functionals that match molecular beams, one of them RPBE), the mean absolute error was 0.41 eV (46% of the mean size) in rev-vdW-DF2, 0.50 (55%) in r²SCAN+rVV10, 0.35 (39%) in optB88-vdW and 0.16 (18%) in RPBE. On average rev-vdW-DF2 put the 7 from the gas 0.56 eV (77%) too low, the 5 splittings on the surface 0.29 eV (31%) too low and the 3 recombinations 0.28 eV (22%) too high. In rev-vdW-DF2, 29 differences between them of over 0.2 eV (0.87 on average) were 58% off, and 86% had the right sign. So rev-vdW-DF2 missed our pass mark (0.2 eV and 25%, with differences under 50% off and 85% right in sign). RPBE met it. Trends between faces are barely tested. No measured case had a halogen, a precursor or a large ligand, or was on Mo or a silicide.", "A random 162 steps were searched again on PET-MAD alone, about three times as hard and from another seed. In rev-vdW-DF2 its top was over 0.1 eV lower (about 14% of a typical barrier) in 24, and that much higher in 11. Only 10 of the lower ones were converged saddles that lead to the products, and those were at most 0.5 eV lower.", "As a test of the program alone, VASP made r²SCAN+rVV10 single points on the same structures for 1099 steps of smaller fragments without spin. Its barriers differed from our DFT code's by a mean 0.004 eV (0.6% of their mean size), and by at most 0.03."], "outcome": "The top is a saddle that was converged on DFT's forces, with a negative curvature along its mode. DFT relaxations from its two sides gave the structures before and after it. Those could stop at 0.05 eV/Å, so either may be a shelf and no true minimum.", "top_above_the_reactants_eV": {"rev-vdW-DF2": 0.76, "r²SCAN+rVV10": 0.83, "optB88-vdW": 0.79, "RPBE": 0.81, "range": "0.07 eV, 9% of their mean size (0.07 eV without RPBE)"}, "reaction_energy_eV": {"rev-vdW-DF2": 0.2, "r²SCAN+rVV10": 0.19, "optB88-vdW": 0.21, "RPBE": 0.29, "range": "0.10 eV, 45% of their mean size (0.02 eV without RPBE)", "signs": "agree"}, "rates": {"about": "By transition-state theory, at kT/h over the highest in free energy of the top and the two sides, with no tunnelling, diffusion or count of equivalent paths. Where two fragments meet, a constant is per site, and is to be multiplied by both coverages. The adsorbate's atoms vibrate harmonically on a rigid slab, with imaginary modes and those under 50 cm⁻¹ raised to that, which understates the entropy of what is loosely bound.", "°C": [200, 300, 400], "forward": {"rev-vdW-DF2_zero_point_change_to_the_top_eV": -0.19, "rev-vdW-DF2_prefactor_over_the_top_at_300_°C_per_s": "1.1e+13", "log10_rate_constant_per_s": {"rev-vdW-DF2": [6.9, 8.1, 8.9], "r²SCAN+rVV10": [6.1, 7.4, 8.4], "optB88-vdW": [6.6, 7.8, 8.7], "RPBE": [6.4, 7.7, 8.5], "range": [0.8, 0.7, 0.5], "range_without_RPBE": [0.8, 0.7, 0.5]}}, "backward": {"rev-vdW-DF2_zero_point_change_to_the_top_eV": -0.04, "rev-vdW-DF2_prefactor_over_the_top_at_300_°C_per_s": "1.7e+13", "log10_rate_constant_per_s": {"rev-vdW-DF2": [7.6, 8.6, 9.4], "r²SCAN+rVV10": [6.7, 7.9, 8.8], "optB88-vdW": [7.4, 8.4, 9.2], "RPBE": [8.0, 9.0, 9.7], "range": [1.3, 1.1, 0.9], "range_without_RPBE": [0.9, 0.7, 0.6]}}}, "in_rev-vdW-DF2": {"apart": {"cyclo[CCHCHCHCH]*": "C to 2 Ni; C to 1 Ni (×4)", "cyclo[CCCHCHCH]*": "C to 1 Ni and 1 Si (×2); C to 1 Ni (×2)", "H*": "H to 2 Ni"}, "along_the_path": {"before": {"eV_against_the_top_on_the_structures_mesh": -0.54, "parting_C2–H3_Å": 1.15, "bonded": "C to 2 Ni and 1 Si (×2); H to 1 Ni; C to 1 Ni (×2)"}, "top": {"eV_against_the_top_on_the_structures_mesh": 0.0, "parting_C2–H3_Å": 1.85, "bonded": "C to 2 Ni and 1 Si (×2); H to 1 Ni; C to 1 Ni (×2)"}, "after": {"eV_against_the_top_on_the_structures_mesh": -0.19, "parting_C2–H3_Å": 2.87, "bonded": "C to 2 Ni and 1 Si (×2); H to 1 Ni and 1 Si; C to 1 Ni (×2)"}}, "at_the_top": {"bonds_to_the_slab_Å": {"C1–Ni(s)": [1.92, 2.11], "C1–Si(s)": [2.2], "C2–Ni(s)": [1.92, 2.1], "C2–Si(s)": [2.23], "H3–Ni(s)": [1.49], "C4–Ni(s)": [2.31], "C8–Ni(s)": [2.25]}, "own_bonds_Å": {"C1–C2": 1.52, "C2–C4": 1.44, "C4–H5": 1.09, "C4–C6": 1.41, "C6–H7": 1.09, "C1–C8": 1.45, "C6–C8": 1.41, "C8–H9": 1.09}, "bader_charge_e": -0.97, "bader_charges_e": {"C1": -0.46, "C2": -0.39, "H3": -0.07, "C4": -0.08, "H5": 0.06, "C6": -0.02, "H7": 0.05, "C8": -0.1, "H9": 0.06}, "work_function_eV": {"clean": 4.95, "with_it": 4.75}, "d_band_centre_of_the_bonded_atoms_when_clean_eV": -1.48, "largest_move_of_a_slab_atom_Å": 0.45, "wavenumbers_cm-1": "538i 113 165 243 252 272 323 359 554 586 710 755 782 830 856 938 1044 1056 1062 1124 1255 1368 1369 1888 3085 3100 3119", "structure_Å": "C1 0.00 0.00 1.00; C2 1.13 -1.02 1.01; H3 0.71 -2.74 1.54; C4 2.16 -0.48 1.86; H5 3.01 -1.05 2.25; C6 1.75 0.78 2.33; H7 2.32 1.41 3.01; C8 0.47 1.09 1.83; H9 -0.15 1.91 2.19; Si(s) 0.56 -0.48 -1.07; Ni(s) 0.09 1.65 -0.33; Ni(s) -1.67 -0.15 0.05; Ni(s) 2.72 -0.85 -0.35; Ni(s) 1.03 -2.70 0.09"}}, "run_times": ["a search for a fragment's poses with the learned potential PET-MAD (81 atoms): 861 s on 16 vCPUs (AMD EPYC).", "a search for a step's saddles with the learned potential PET-MAD (81 atoms): 390 s on 16 vCPUs (AMD EPYC).", "rev-vdW-DF2 search for a saddle and its ends in our DFT code, with the learned potential PET-MAD choosing the steps (81 atoms): 402 s on 16 vCPUs (AMD EPYC).", "rev-vdW-DF2 relaxation of a slab in our DFT code (72 atoms): 23 s on 16 vCPUs (AMD EPYC).", "rev-vdW-DF2 single point on a slab in our DFT code, with a search for lower electronic states, 3 runs (72 to 81 atoms): 21 to 302 s each on 16 vCPUs (AMD EPYC).", "r²SCAN+rVV10 single point on a slab in our DFT code, with a search for lower electronic states, 2 runs (72 to 81 atoms): 89 to 147 s each on 16 vCPUs (AMD EPYC).", "optB88-vdW single point on a slab in our DFT code, with a search for lower electronic states, 2 runs (72 to 81 atoms): 32 to 58 s each on 16 vCPUs (AMD EPYC).", "RPBE single point on a slab in our DFT code, with a search for lower electronic states, 2 runs (72 to 81 atoms): 26 to 42 s each on 16 vCPUs (AMD EPYC).", "searches for saddles and their ends with a learned potential, and not DFT (81 atoms): 24 s on one shared H100.", "rev-vdW-DF2 force constants of an adsorbate by finite differences in our DFT code, 2 runs (81 atoms): 401 to 422 s each on 16 vCPUs (AMD EPYC)."]}